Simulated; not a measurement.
{"formula": "Ba2NiTcO6", "space_group": "R-3m", "property": "effective masses", "method": {"name": "r²SCAN+U without spin–orbit coupling or phonons, as the bare bands' conductivity masses, averaged over each edge's carriers at 300 K", "program": "The DFT code and BoltzTraP2 26.3.1"}, "notes": ["A carrier's mass is the harmonic mean over directions.", "The distance to the next band is the least at one k-point, among the states within 0.1 eV of the edge.", "A density-of-states mass is that of one band with both spins which would hold as many carriers.", "The moments are held in their order, which a real crystal may have lost at 300 K. Another order, even of nearly the same energy, can halve or double a heavy mass.", "These masses can depend strongly on the U, and with the same U two codes differed by a quarter in one of our tests. Real carriers in such a crystal may hop as small polarons, which are left out.", "Coordinates of k are in the reciprocal axes of the conventional cell.", "The remaining notes are on the crystal's structure and ground state.", "r²SCAN+U can choose the wrong magnetic order, or give one to a crystal that really has none."], "caution": "Some of these results are doubtful; see the notes after them.", "structure": {"cell": {"a": 5.757, "c": 28.22}, "sites": [["Ba", "6c", 0, 0, 0.1273], ["Ba", "6c", 0, 0, 0.2857], ["Ni", "6c", 0, 0, 0.4073], ["Tc", "3a", 0, 0, 0], ["Tc", "3b", 0, 0, 0.5], ["O", "18h", 0.1543, 0.8457, 0.4593], ["O", "18h", 0.1584, 0.8416, 0.0383]], "relaxed_in": "r²SCAN+U (U = 2.4 eV on Ni)", "starting_structure": "a calculated one from the Alexandria database"}, "values": {"electron_mass_mₑ": 7.1, "electron_masses_by_direction_mₑ": {"in the ab plane": 7.2, "along c": 6.7}, "electron_density_of_states_mass_mₑ": 7.4, "effective_density_of_conduction_states_at_300_K_per_cm3": 5.1e+20, "conduction_bottom_at": "zone-boundary point k = (0, 0.5, 1)", "distance_to_the_next_conduction_band_of_its_spin_eV": 0.0, "distance_to_the_conduction_bottom_of_the_other_spin_eV": 0.32, "hole_mass_mₑ": 9.1, "hole_masses_by_direction_mₑ": {"in the ab plane": 10, "along c": 7.5}, "hole_density_of_states_mass_mₑ": 10, "effective_density_of_valence_states_at_300_K_per_cm3": 8e+20, "valence_top_at": "near k = (0.37, 0.21, 0.53)", "distance_to_the_next_valence_band_of_its_spin_eV": 0.09, "distance_to_the_valence_top_of_the_other_spin_eV": 1.5}, "ground_state": {"method": "r²SCAN+U", "program": "dft", "energy_above_hull_meV_per_atom": 17, "magnetic_order": "ferromagnetic", "kind_of_order_is_decided_in_this_method": false}, "notes_on_the_results": {"notes": ["The gap of these bands, 0.19 eV, is well under HSE06's, 1.29, but HSE06 can overstate the gaps of such compounds, so either may be the nearer.", "The real crystal may be a metal, without these band edges.", "The remaining notes are on the crystal's structure and ground state.", "The crystal lies 17 meV per atom above another structure of this formula, one from our own calculations in space group Fm-3m.", "The magnetic order is undecided, since the lowest states are too close to rank with confidence.", "The crystal has moments on Tc, which has no U, and in our tests on such compounds so narrow a gap in r²SCAN+U was typically a seventh of HSE06's."], "on_the_method": {"known_error": "We have no test on magnets or on bands as narrow as its electrons' and holes', whose masses depend strongly on the functional and the U, and whose real carriers often hop as small polarons."}}, "run_times": {"this_property": ["r²SCAN+U single point with band energies, 7 runs (20 atoms, 196 k-points, spin-polarised): from 16 s (bands at 12 k-points) to 2.2 min (bands at 320 k-points) on 16 vCPUs (Intel Xeon), summing to 6.1 min.", "BoltzTraP2, band interpolation and Boltzmann transport (20 atoms, 8 bands, 236 irreducible k-points): 17 s on 4 vCPUs (AMD EPYC).", "Together these used 98 vCPU-minutes."]}}